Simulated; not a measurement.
{"formula": "CaSi", "space_group": "Cmcm", "property": "phonon-limited electrical resistivity", "method": {"name": "Harmonic phonons and their coupling to the electrons by linear response in r²SCAN, without spin–orbit coupling, and then the Boltzmann equation, whose result our own script scales to the converged plasma energy", "program": "dft", "known_error": "In our tests it gave 0.35 to 1.6 times the measured resistivities of 37 compounds, and typically 0.85 times."}, "notes": ["The mesh of phonons stands for a supercell 12 Å wide. The electrons' smearing of 0.4 eV, with which the phonons were calculated, can hide a weak charge-density wave. For the sums over the Fermi surface, the phonons and their coupling were interpolated onto a much denser mesh.", "The resistivity that is given without an axis is the inverse of the conductivity's mean over directions, the mean free path is a mean too, and the plasma energy a root mean square.", "In our tests on 20 superconductors, λ in r²SCAN was typically 1.5 times the value inferred from experiment."], "caution": "Some of these results are doubtful; see the notes after them.", "structure": {"cell": {"a": 4.546, "b": 10.69, "c": 3.902}, "sites": [["Ca", "4c", 0, 0.1383, 0.25], ["Si", "4c", 0, 0.4313, 0.25]], "relaxed_in": "r²SCAN", "starting_structure": "a measured one from the Crystallography Open Database"}, "values": {"resistivity_300K_microohm_cm": 37, "resistivity_by_axis_300K_microohm_cm": {"a": 41, "b": 69, "c": 24}, "resistivity_rise_300K_percent_per_K": 0.39, "resistivity_77K_microohm_cm": 3.8, "resistivity_of_8nm_wire_along_best_of_three_axes_300K_microohm_cm": 42, "current_weighted_mean_free_path_300K_nm": 9.4, "drude_lifetime_300K_fs": 18, "electronic_thermal_conductivity_by_wiedemann_franz_300K_W_per_m_K": 20, "plasma_energy_eV": 2.7, "plasma_energy_by_axis_eV": {"a": 2.7, "b": 1.9, "c": 3.3}, "root_mean_square_fermi_speed_1e6_m_per_s": 0.44, "states_of_both_spins_at_fermi_level_per_eV_per_atom": 0.35, "electron_phonon_coupling_lambda": 0.24, "transport_electron_phonon_coupling": 0.25, "phonon_energy_below_which_half_of_the_transport_coupling_lies_meV": 25, "phonon_energy_below_which_half_of_the_resistivity_at_77K_lies_meV": 22}, "measured": ["Measured: resistivity 282 μΩ cm (polycrystal, 273 K).", "Measured: resistivity 61.8 μΩ cm (CrB type, 300 K, four-point van der Pauw)."], "ground_state": {"method": "r²SCAN", "program": "dft", "energy_above_hull_meV_per_atom": 0, "magnetic_order": "none"}, "notes_on_the_results": {"notes": ["The density of states is averaged over much less than 0.1 eV, and a mean over that range differs from it.", "In μΩ cm, the resistivity is 1207 times the transport coupling, λ_tr, over the square of the plasma energy in eV, times 0.91 for how fully 300 K excites the phonons, and times 0.96 for the rest: the current favours the states that scatter least, and the bands change within kT of the Fermi level. The rise with temperature and the value at 77 K are by Ziman's formula, which at 77 K lay 10 to 80% above the full Boltzmann equation in our tests.", "The wire is a square one along c, the best of three directions at right angles, whose walls scatter every electron diffusely. Wires in other directions may differ: in our two tests on cubic metals, they gave up to 7% more in NiAl, and about twice as much in ReO₃.", "The mean free path isn't scaled to the converged plasma energy, and its convergence with the mesh for the Fermi surface wasn't checked. With an eighth of the points on the mesh for the Fermi surface, the resistivity comes out 7% higher, and changes by up to 9% along single directions, and the wire's differs by 3%. That is usually mostly the coarser mesh's own error, and no error bar. The full mesh's density of states is within 3% of the converged one. The phonons' own mesh wasn't refined. The phonons were calculated directly at none of the wavevectors that would double the primitive cell, so an instability there could be missed."]}, "run_times": {"this_property": ["r²SCAN single point (4 atoms, 90 k-points): 6 s on 4 vCPUs (AMD EPYC).", "r²SCAN relaxation (4 atoms, 384 k-points, 3 steps): 14 s on 4 vCPUs (AMD EPYC).", "r²SCAN relaxation (4 atoms, 2,400 k-points, 2 steps): 7 s on 16 vCPUs (AMD EPYC).", "r²SCAN DFPT electron–phonon coupling with its ground state, Boltzmann resistivity and Eliashberg equations (4 atoms, 9×9×9 k-mesh, 3×3×3 q-mesh, 22×22×22 fine k- and q-mesh): 32 min on 60 vCPUs (Intel Xeon).", "Together these used 32 vCPU-hours."]}}